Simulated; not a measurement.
{"formula": "Ti4IrAl", "space_group": "C2/m", "property": "Bader charges", "method": {"name": "r²SCAN, with Bader's analysis of an all-electron density by linearised augmented plane waves (LAPW), on the structure that was relaxed by PAW", "program": "The DFT code, after a first analysis in the DFT code", "known_error": "LAPW is used since a first analysis by PAW showed a very flat density between the atoms. There a small change of the density can create, remove or multiply the electrons outside the atoms, and the DFT code warns that even a small error or strain can change an atom's charge by over 1 e. We give no figure for LAPW's own error, and these values are for one functional, one volume and one k-mesh, and for its default basis. A larger basis can still change or remove a faint maximum."}, "notes": ["Sites are numbered by element in the order of the structure's list, and are given only where an element's atoms differ by 0.05 e or more.", "A Bader charge is not an oxidation state: in a salt it's usually smaller, and in an alloy it also counts how the atoms share the space.", "Our own script averages the atoms' charges, and gives any maximum of the density on a bond between two like atoms of a non-metal or metalloid to those atoms.", "Electrons between the atoms, as in an electride, count as an atom's unless the density has a maximum there.", "The values leave out spin–orbit coupling."], "values": {"mean_charges_e": {"Ti": 0.78, "Ir": -2.26, "Al": -0.66}, "charges_of_unlike_sites_e": {"Ti1": 0.67, "Ti2": 0.89}, "mean_basin_volumes_Å3": {"Ti": 12.7, "Ir": 25.1, "Al": 18.4}, "electrons_outside_the_atoms_per_formula_unit": 0.18}, "structure": {"cell": {"a": 10.36, "b": 3.101, "c": 6.211, "beta": 107.32}, "sites": [["Ti", "4i", 0.3341, 0, 0.6738], ["Ti", "4i", 0.3386, 0, 0.1608], ["Ir", "2a", 0, 0, 0], ["Al", "2c", 0, 0, 0.5]], "relaxed_in": "r²SCAN", "starting_structure": "a calculated one from the Alexandria database"}, "ground_state": {"method": "r²SCAN", "program": "dft", "energy_above_hull_meV_per_atom": 59, "magnetic_order": "none"}, "notes_on_the_results": {"notes": ["The density has maxima away from the nuclei, whose 0.18 electrons per formula unit belong to no atom.", "Those maxima are faint: on the way to a nearby nucleus the density falls by at most 0.11%. The charges of a formula unit's atoms add up to the electrons outside the atoms, and so depend on them too.", "A run by PAW on the same build, with a cutoff of 700 eV, has 0.17 electrons per formula unit outside the atoms, and the same charges within 0.01 e."]}, "run_times": {"this_property": ["r²SCAN single point with Bader charges (6 atoms, 972 k-points): 44 s on 4 vCPUs (AMD EPYC).", "r²SCAN all-electron LAPW single point with Bader charges (6 atoms, 972 k-points): 5.4 min on 4 vCPUs (Intel Xeon).", "r²SCAN single point with Bader charges (6 atoms, 972 k-points, 700 eV cutoff): 67 s on 4 vCPUs (Intel Xeon).", "Together these used 29 vCPU-minutes."]}}